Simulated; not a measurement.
{"material": "amorphous SiO₂/largely crystalline HfO₂ with an oxide layer of Mg", "family": "dipole layers between amorphous silica and largely crystalline hafnia", "design": {"dopant": "Mg", "codopant": null, "share": 50}, "added_cations_1e14_per_cm2": {"Mg": 7.26}, "method": "Learned potentials made this structure. NEP89 quenched the two films, and PET-MAD relaxed them, and then, with every mass set to 25 u, melted the middle of the stack at 5000 K, held it at 3200 K for 4.5 ps, cooled it to 1400 K in 9 ps and then to 100 K, and relaxed it. r²SCAN at 500 eV (PAW, Γ point, dipole correction) then relaxed it for up to 12 steps, towards 0.12 eV/Å. Atoms tagged 0 stayed where the potentials put them, and those tagged 2 moved as one body. A threshold shift is the vacuum step of a blank, which is the same stack with a layer of HfO₂, less this stack's.", "check_against_measurements": "This method missed its check: for six elements, differences between mean shifts were 0.32 V off, where 0.25 was allowed and predicting no change gives 0.44. That supports a large change's direction, and not its size. The other quantities are unchecked.", "limits": "There is no silicon channel, gate metal or fixed charge, and the layer was put at the interface by hand. The potentials have no explicit long-range electrostatics. PET-MAD's energies favour large dipoles more than r²SCAN's do, so it probably exaggerates differences between layers. The slab's free faces can set its gap.", "note": "This is one small glass. Its step scatters by about 0.8 V from glass to glass, so only the mean of many is a prediction. A state's shares are as the DFT code divides it among the atoms, and another division would give other shares.", "caution": "Some of these results are doubtful; see the notes after them.", "zero_of_the_shifts": "The blank only adds HfO₂ to HfO₂, which should shift nothing, yet its vacuum step lies 0.26 ± 0.05 V from that of the stack with no layer, for an unknown cause. So the zero of these shifts is unsure by about that much, and those from the blank were mostly more negative than the measured ones.", "threshold_shift_of_all_cells_V": {"mean": -0.404, "standard_error": 0.085, "cells": 128, "mean_from_the_stack_with_no_layer": -0.139}, "r2SCAN": {"vacuum_step_hafnia_less_silica_eV": -1.385, "slab_gap_eV": 3.607, "highest_filled_state_shares": {"O": 0.93, "Si": 0.05, "Hf": 0.0, "Mg": 0.02}, "lowest_empty_state_shares": {"O": 0.4, "Si": 0.0, "Hf": 0.6, "Mg": 0.0}, "threshold_shift_V": 0.419, "largest_force_left_eV_per_angstrom": 0.119, "dopants": {"Mg": {"effective_coordination_number": 3.86, "oxygen_bond_angstrom": 2.007, "share_of_its_oxygens_on_Si": 0.75, "share_of_its_oxygens_on_Hf": 0.42}}, "Si_O_Si_bridges": 39, "oxygens_on_one_Si": 18, "O_O_bonds": 0}, "HSE06_on_that_structure": {"vacuum_step_hafnia_less_silica_eV": -1.524, "slab_gap_eV": 4.706}, "structure_from_the_learned_potentials": {"cell_angstrom": [10.5, 10.5, 28.0], "elements": "O Si Si Si O O O Si O O O O O O O Si O O Si Si O O Si O O Si O O Si O Si O Si O Si O O O Si O O O O O Si Si O O O Si O O O O Si O O Si O O O O O Si O Si O Si Si Si O O O O Hf O O O Hf Hf O Hf O Hf Hf O O Hf O O O O Hf O O O O Hf Hf O O O Hf O O Hf O O O O Hf O Hf Hf O O Hf Hf Hf O O O O O O O O O Hf O O Hf Hf Hf Hf O O O O Hf O O O O O O Mg Mg O Mg Mg O O Mg O O Mg Mg Mg O", "tags": "0001010110010101001110110111000101111000000100001001010101111010110001011212121111122222121211121222222211212221121212112122121111212212112221111111111111111111", "positions_angstrom": [[7.743, 0.365, 5.501], [9.655, 6.299, 8.12], [7.18, 1.645, 6.376], [6.882, 3.606, 11.391], [1.966, 5.513, 5.703], [6.157, 4.746, 10.524], [10.245, 7.582, 7.335], [1.808, 9.835, 10.242], [2.168, 0.912, 10.642], [6.762, 8.245, 5.306], [7.498, 1.3, 7.954], [0.177, 9.745, 10.555], [8.402, 5.485, 7.469], [6.775, 7.484, 10.35], [0.429, 5.288, 8.041], [9.819, 9.626, 11.979], [3.124, 0.401, 6.727], [3.268, 7.054, 7.465], [2.056, 8.88, 13.017], [4.783, 3.363, 13.732], [5.199, 6.606, 12.209], [9.973, 4.476, 5.75], [5.686, 6.331, 10.758], [5.407, 2.45, 18.045], [5.882, 6.712, 7.294], [8.018, 6.678, 15.343], [8.668, 8.512, 11.831], [7.557, 10.042, 9.968], [1.796, 0.036, 7.597], [5.55, 1.588, 6.177], [4.544, 6.226, 8.052], [9.121, 0.554, 12.248], [3.195, 3.532, 8.144], [9.466, 6.362, 9.692], [9.171, 4.574, 13.232], [5.368, 4.554, 14.627], [9.148, 3.209, 14.07], [1.057, 1.199, 8.492], [6.973, 10.341, 8.503], [4.412, 6.795, 5.167], [4.245, 4.676, 7.67], [9.366, 8.758, 5.315], [4.045, 2.17, 8.252], [0.384, 9.156, 13.183], [7.913, 9.271, 5.896], [8.308, 4.665, 6.072], [7.144, 5.593, 5.268], [2.264, 9.379, 8.643], [4.454, 1.956, 14.44], [2.872, 6.86, 5.888], [5.365, 10.351, 8.145], [4.53, 6.464, 9.619], [7.734, 9.245, 7.544], [2.453, 8.933, 11.438], [6.051, 6.814, 5.682], [0.014, 2.709, 10.339], [7.751, 3.126, 6.046], [7.205, 8.819, 11.143], [7.465, 5.704, 16.59], [2.219, 7.329, 13.53], [9.34, 7.478, 15.869], [1.903, 3.441, 7.132], [8.264, 4.371, 11.866], [0.908, 4.65, 6.609], [2.409, 3.439, 9.6], [2.176, 6.71, 15.089], [0.64, 10.018, 6.626], [0.274, 8.526, 6.135], [4.538, 0.976, 7.295], [1.429, 2.132, 9.801], [1.712, 7.989, 5.497], [6.192, 9.591, 12.072], [6.457, 7.84, 19.201], [2.222, 5.816, 21.012], [10.478, 0.925, 17.569], [10.195, 2.321, 20.805], [9.79, 0.342, 15.7], [2.223, 9.317, 21.015], [7.272, 2.165, 18.534], [7.001, 5.939, 18.516], [7.04, 0.544, 14.344], [1.652, 3.668, 16.473], [1.355, 7.746, 16.027], [3.689, 9.316, 22.412], [6.353, 0.573, 21.31], [7.468, 2.324, 21.013], [4.94, 5.822, 20.828], [6.353, 7.57, 21.31], [4.664, 10.1, 16.321], [4.984, 0.57, 22.785], [1.404, 7.526, 19.156], [7.799, 4.073, 22.829], [8.29, 9.179, 18.787], [7.107, 4.091, 19.237], [7.91, 2.314, 16.722], [7.466, 9.322, 21.015], [1.713, 10.377, 16.735], [3.688, 2.315, 22.412], [8.945, 2.321, 22.393], [10.238, 7.571, 22.76], [7.797, 0.574, 22.828], [10.194, 5.82, 20.805], [3.688, 5.816, 22.41], [4.94, 9.321, 20.829], [10.265, 9.095, 17.873], [3.742, 2.257, 18.93], [2.54, 7.565, 22.828], [3.682, 0.196, 18.854], [2.541, 4.066, 22.828], [4.984, 7.567, 22.785], [1.109, 0.566, 21.293], [3.712, 8.111, 18.362], [0.059, 7.065, 17.603], [1.109, 4.066, 21.29], [2.965, 2.293, 17.064], [2.54, 0.565, 22.833], [5.223, 9.482, 18.211], [8.945, 5.82, 22.392], [3.19, 6.026, 18.81], [2.944, 4.08, 19.221], [10.239, 4.068, 22.761], [8.547, 5.778, 14.1], [10.236, 0.57, 22.761], [4.984, 4.069, 22.786], [8.81, 7.054, 18.604], [4.941, 2.323, 20.829], [1.168, 0.605, 19.205], [1.533, 5.204, 14.985], [2.1, 9.434, 18.496], [3.737, 6.59, 15.371], [2.223, 2.314, 21.014], [8.475, 1.626, 15.013], [1.108, 7.567, 21.29], [8.944, 9.32, 22.393], [3.17, 0.833, 15.439], [7.468, 5.821, 21.013], [0.123, 4.773, 12.535], [6.444, 0.351, 19.243], [7.799, 7.57, 22.827], [6.353, 4.072, 21.311], [10.194, 9.32, 20.805], [5.017, 5.78, 17.921], [8.86, 0.676, 18.711], [0.113, 2.876, 17.319], [7.13, 9.344, 17.219], [7.307, 2.201, 10.759], [6.754, 0.887, 12.413], [0.052, 9.098, 15.348], [1.72, 2.466, 14.868], [6.323, 9.463, 15.275], [10.034, 4.766, 10.604], [3.498, 4.053, 12.992], [6.672, 7.515, 15.056], [9.018, 1.407, 10.464], [2.706, 9.962, 14.0], [1.594, 5.57, 17.571], [5.446, 5.926, 15.952], [1.627, 3.876, 13.442], [4.16, 5.892, 13.508], [5.988, 2.963, 12.637]]}, "structure_after_r2SCAN": {"cell_angstrom": [10.5, 10.5, 28.0], "elements": "O Si Si Si O O O Si O O O O O O O Si O O Si Si O O Si O O Si O O Si O Si O Si O Si O O O Si O O O O O Si Si O O O Si O O O O Si O O Si O O O O O Si O Si O Si Si Si O O O O Hf O O O Hf Hf O Hf O Hf Hf O O Hf O O O O Hf O O O O Hf Hf O O O Hf O O Hf O O O O Hf O Hf Hf O O Hf Hf Hf O O O O O O O O O Hf O O Hf Hf Hf Hf O O O O Hf O O O O O O Mg Mg O Mg Mg O O Mg O O Mg Mg Mg O", "tags": "0001010110010101001110110111000101111000000100001001010101111010110001011212121111122222121211121222222211212221121212112122121111212212112221111111111111111111", "positions_angstrom": [[7.743, 0.365, 5.501], [9.655, 6.299, 8.12], [7.18, 1.645, 6.376], [7.04, 3.746, 11.366], [1.966, 5.513, 5.703], [6.33, 4.886, 10.489], [10.245, 7.582, 7.335], [1.856, 9.86, 10.232], [2.211, 0.942, 10.621], [6.762, 8.245, 5.306], [7.498, 1.3, 7.954], [0.236, 9.756, 10.551], [8.402, 5.485, 7.469], [6.795, 7.65, 10.319], [0.429, 5.288, 8.041], [9.902, 9.693, 11.985], [3.124, 0.401, 6.727], [3.268, 7.054, 7.465], [2.168, 8.974, 12.999], [4.934, 3.475, 13.706], [5.322, 6.693, 12.19], [9.973, 4.476, 5.75], [5.775, 6.435, 10.725], [5.734, 2.595, 17.998], [5.882, 6.712, 7.294], [8.258, 6.82, 15.303], [8.719, 8.608, 11.854], [7.59, 10.134, 9.972], [1.796, 0.036, 7.597], [5.55, 1.588, 6.177], [4.544, 6.226, 8.052], [9.252, 0.644, 12.237], [3.195, 3.532, 8.144], [9.466, 6.373, 9.686], [9.378, 4.713, 13.181], [5.479, 4.646, 14.647], [9.413, 3.366, 14.047], [1.057, 1.199, 8.492], [6.973, 10.341, 8.503], [4.412, 6.795, 5.167], [4.245, 4.676, 7.67], [9.366, 8.758, 5.315], [4.045, 2.17, 8.252], [0.494, 9.231, 13.168], [7.913, 9.271, 5.896], [8.308, 4.665, 6.072], [7.144, 5.593, 5.268], [2.264, 9.379, 8.643], [4.647, 2.017, 14.326], [2.872, 6.86, 5.888], [5.365, 10.351, 8.145], [4.579, 6.49, 9.616], [7.734, 9.245, 7.544], [2.553, 8.996, 11.42], [6.051, 6.814, 5.682], [0.039, 2.738, 10.307], [7.751, 3.126, 6.046], [7.254, 8.939, 11.174], [7.715, 5.838, 16.542], [2.378, 7.437, 13.524], [9.568, 7.622, 15.842], [1.903, 3.441, 7.132], [8.431, 4.474, 11.855], [0.908, 4.65, 6.609], [2.424, 3.457, 9.598], [2.363, 6.836, 15.087], [0.64, 10.018, 6.626], [0.274, 8.526, 6.135], [4.538, 0.976, 7.295], [1.446, 2.145, 9.79], [1.712, 7.989, 5.497], [6.285, 9.728, 12.136], [6.742, 8.016, 19.152], [2.558, 5.984, 20.964], [10.765, 1.104, 17.531], [10.531, 2.489, 20.758], [10.078, 0.514, 15.662], [2.558, 9.484, 20.967], [7.594, 2.333, 18.483], [7.265, 6.104, 18.461], [7.263, 0.706, 14.34], [1.964, 3.816, 16.477], [1.579, 7.905, 16.017], [4.024, 9.483, 22.365], [6.688, 0.74, 21.263], [7.804, 2.491, 20.966], [5.276, 5.989, 20.781], [6.688, 7.738, 21.263], [4.893, 10.23, 16.284], [5.319, 0.737, 22.738], [1.689, 7.692, 19.117], [8.134, 4.24, 22.782], [8.56, 9.355, 18.727], [7.416, 4.26, 19.182], [8.257, 2.452, 16.678], [7.801, 9.49, 20.968], [1.983, 10.535, 16.723], [4.024, 2.483, 22.365], [9.281, 2.488, 22.346], [10.573, 7.739, 22.712], [8.133, 0.741, 22.78], [10.529, 5.988, 20.758], [4.023, 5.983, 22.363], [5.276, 9.489, 20.782], [10.529, 9.245, 17.823], [4.062, 2.413, 18.869], [2.876, 7.733, 22.781], [3.981, 0.365, 18.838], [2.876, 4.233, 22.781], [5.319, 7.735, 22.738], [1.444, 0.734, 21.246], [4.004, 8.274, 18.342], [0.314, 7.226, 17.592], [1.444, 4.233, 21.243], [3.294, 2.432, 17.012], [2.876, 0.733, 22.786], [5.51, 9.646, 18.177], [9.281, 5.987, 22.345], [3.462, 6.201, 18.764], [3.22, 4.236, 19.145], [10.574, 4.235, 22.714], [8.776, 5.925, 14.052], [10.571, 0.738, 22.713], [5.319, 4.237, 22.739], [9.067, 7.2, 18.562], [5.277, 2.49, 20.782], [1.462, 0.764, 19.164], [1.71, 5.335, 14.974], [2.392, 9.598, 18.464], [3.922, 6.704, 15.366], [2.559, 2.482, 20.967], [8.742, 1.754, 14.944], [1.443, 7.734, 21.243], [9.28, 9.488, 22.346], [3.381, 0.938, 15.393], [7.803, 5.989, 20.966], [0.317, 4.893, 12.457], [6.772, 0.495, 19.194], [8.134, 7.738, 22.78], [6.688, 4.239, 21.264], [10.529, 9.488, 20.758], [5.284, 5.946, 17.876], [9.163, 0.836, 18.678], [0.455, 3.06, 17.385], [7.404, 9.508, 17.155], [7.408, 2.324, 10.737], [6.802, 1.053, 12.438], [0.252, 9.236, 15.352], [1.935, 2.591, 14.888], [6.552, 9.603, 15.234], [10.184, 4.807, 10.55], [3.64, 4.153, 12.974], [6.905, 7.648, 15.015], [9.055, 1.436, 10.429], [2.809, 10.069, 13.973], [1.873, 5.744, 17.534], [5.677, 6.076, 15.901], [1.764, 3.971, 13.443], [4.281, 5.99, 13.489], [6.157, 3.137, 12.625]]}, "notes_on_the_results": {"known_limit": "The melt's height was fixed by an assumed volume for each oxide, mostly near its crystal's, so the added thickness largely repeats that input, and says little about which volumes suit a glass. Also, the blank's own HfO₂ opens about two Si–O–Si bridges a cell, and leaves about four more oxygens on one Si, so a gain in bridges against the blank needn't mean that a layer makes any. "}, "run_times": ["melt and quench of 2 cells with the learned potential PET-MAD, 64 runs (160 atoms): 1,959 to 4,689 s each on 4 vCPUs (AMD EPYC, Intel Xeon).", "r²SCAN relaxation, 128 runs (160 atoms): 95 to 532 s each on 16 vCPUs (AMD EPYC, Intel Xeon).", "HSE06 single point, 4 runs (160 atoms): 400 to 609 s each on 16 vCPUs (AMD EPYC, Intel Xeon)."]}